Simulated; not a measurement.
{"formula": "CuNb13O33", "space_group": "C2/m", "property": "point defect", "of": {"defect": "Cu vacancy"}, "method": {"name": "r²SCAN supercell at one k-point, searched from several starting structures in PBEsol, corrected for its size, and set against HSE06's band edges", "program": "VASP 6.6.1, with our DFT code for the band edges and the permittivity, and pydefect 0.10.1 for the correction"}, "notes": ["The remaining notes are on the crystal's structure and ground state.", "r²SCAN binds monovalent Cu in oxides too weakly against divalent Cu and the metal, by about 0.1 eV for each Cu atom in our test against measurement. So it makes Cu₂O unstable against CuO and Cu, though the real one is stable.", "r²SCAN puts Cu's and Ag's filled d levels too high, so such a compound's gap is typically 0.8 to 1.5 eV too narrow, and can close."], "caution": "Some of these results are doubtful; see the notes after them.", "structure": {"cell": {"a": 22.619, "b": 3.811, "c": 15.502, "beta": 91.55}, "sites": [["Cu", "2a", 0, 0, 0], ["Nb", "2c", 0, 0, 0.5], ["Nb", "4i", 0.0694, 0, 0.7285], ["Nb", "4i", 0.088, 0, 0.1805], ["Nb", "4i", 0.1389, 0, 0.9665], ["Nb", "4i", 0.156, 0, 0.4082], ["Nb", "4i", 0.2242, 0, 0.6384], ["Nb", "4i", 0.2927, 0, 0.8726], ["O", "2d", 0, 0.5, 0.5], ["O", "4i", 0.0125, 0, 0.2116], ["O", "4i", 0.0345, 0, 0.6198], ["O", "4i", 0.0731, 0, 0.0486], ["O", "4i", 0.0825, 0, 0.4531], ["O", "4i", 0.102, 0, 0.8649], ["O", "4i", 0.129, 0, 0.2896], ["O", "4i", 0.1526, 0, 0.6931], ["O", "4i", 0.1821, 0, 0.113], ["O", "4i", 0.1959, 0, 0.5267], ["O", "4i", 0.2235, 0, 0.9307], ["O", "4i", 0.2512, 0, 0.3624], ["O", "4i", 0.2664, 0, 0.7637], ["O", "4i", 0.3201, 0, 0.5989], ["O", "4i", 0.3456, 0, 0.0028], ["O", "4i", 0.3884, 0, 0.8336], ["O", "4i", 0.4294, 0, 0.2536]], "relaxed_in": "r²SCAN", "starting_structure": "a measured one from the Crystallography Open Database"}, "values": {"host_band_gap_eV": 1.97, "stable_charges": [-1], "further_charges_may_be_stable": true, "transition_levels": [], "formation_energy_with_fermi_level_at_valence_band_top_eV": {"-1": 1.26}, "formation_energy_with_fermi_level_in_mid_gap_eV": 0.27, "growth_for_these_energies": {"favours_the_defect": "most", "chemical_potentials_from_elements_at_0_K_eV": {"Cu": 0.0}, "in_equilibrium_with": ["elemental Cu"]}}, "ground_state": {"method": "r²SCAN", "program": "our DFT code", "energy_above_hull_meV_per_atom": 3, "magnetic_order": "none"}, "notes_on_the_results": {"notes": ["By its imaginary polar vibration the perfect crystal would distort at 0 K, and these numbers are for the undistorted form.", "Charges from +1 to −1 were calculated, in a supercell of 141 atoms whose images lie 11.4 Å apart. There, at one mean-value k-point, away from Γ, VASP relaxed six defect structures with PBEsol, and then, with r²SCAN, the best at each charge that the defect held. A relaxation stops, often at its first step in the second functional, once it is predicted to gain under 4 meV more in the first or 8 meV in the second, and that gain is counted. One that runs out of steps may have up to 50 meV left. The size correction (after Kumagai and Oba) uses a static permittivity taken as 42 to over 200 by axis. In our DFT code's perturbation theory with r²SCAN a polar vibration is imaginary, at 131i cm⁻¹, so the crystal has no static permittivity of its own, and that vibration is taken as real and very soft.", "Aligned by the mean electrostatic potential, HSE06's valence-band top lies 0.67 eV below r²SCAN's, and its conduction-band bottom 0.26 eV above r²SCAN's, whose gap is 1.04 eV with the supercell's settings. Unless it is said below, a deep level stays put while those edges move, so its depth changes by that edge's shift.", "It isn't known whether the defect can turn positive.", "At a charge of −1, its 2 nearest O (at first 1.80 Å away) move about 0.05 Å inwards. At a charge of 0 the defect has the localised hole. It is shared by two Cu, which close from 3.57 to 2.67 Å and hold 41% of its orbital each.", "These energies put the crystal 3 meV per atom above its competing phases of other formulas, which is within the functional's error, so it is taken as level with them, which narrows the chemical potentials' range or fixes them.", "The following capture's numbers are only for information, and aren't settled, since the energy of one of its two charges isn't. At a charge of 0 the defect can capture an electron from the conduction-band bottom, which frees 1.49 eV. The atoms then move, by 5.5 amu^½ Å in mass-weighted distance, and give 0.48 eV to phonons, so the emission peaks at 1.01 eV. Of that relaxation, 0.27 eV is the correction for the cell's size, mostly for the ions' polarisation beyond it. The motion and its forces are only those within the cell. By the forces that set off that motion, the phonons' mean energy is 67 meV, and so the Huang–Rhys factor is 7.1. That makes the band 0.42 eV wide at half its height in the cold, and 0.45 eV at 300 K. The two states' parabolas cross 0.53 eV up, which is the classical barrier to capture without light. Any error in HSE06's gap passes into these energies.", "A hole traps itself beside it by 0.48 eV, and in the perfect crystal by 0.36 eV, so the defect hardly binds it, and the energy and levels at a charge of 0 aren't counted.", "These numbers aren't settled, and are only for information. With the Fermi level at the valence-band top, the formation energy came out at 0.77 eV at a charge of 0. A localised carrier's energy is from an orbital of the distorted cell without it, and moves with its band edge from r²SCAN to HSE06. Counted from the valence-band top, the runs put the level (0/−1) at 0.48 eV.", "O₂ is taken as no richer than at 1000 K and 1 bar, and all else is at 0 K. With the Fermi level less than 0.72 eV below the conduction-band bottom its energy is below zero, so it would form until it had pushed the Fermi level back."], "on_the_method": {"known_error": "This sort of defect wasn't checked systematically, but donors' levels deeper than 0.1 eV were 0.4 eV from measured ones on average, and anion vacancies' 0.6 eV; formation energies were 0.5 eV off for Schottky and Frenkel pairs, nearly all in halides, and a like calculation of neutral oxygen vacancies was 0.8 eV off."}}, "run_times": {"this_property": ["Our DFT code, r²SCAN single point (47 atoms, 20 k-points): 11 s on 16 vCPUs (AMD EPYC).", "Our DFT code, HSE06 single point with band energies (47 atoms, 20 k-points, bands at 3 k-points): 8.5 min on 32 vCPUs (Intel Xeon).", "Our DFT code, r²SCAN single point with band energies (47 atoms, 40 k-points, bands at 4 k-points): 11 s on 16 vCPUs (AMD EPYC).", "Our DFT code, r²SCAN DFPT Γ-point phonons, permittivity and Born charges with their ground state (47 atoms, 40 k-points, further k-points of its own for the field's response): 9.4 min on 16 vCPUs (AMD EPYC).", "pydefect, finite-size charge corrections, 12 runs: 3 to 6 s each on 4 vCPUs, summing to 48 s.", "Its runs, timed or not, include those on the perfect crystal, and any on an element, but not those behind its hull of competing phases."]}}